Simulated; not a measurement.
{"formula": "Ni3SnSb5", "space_group": "P2/m", "property": "Bader charges", "method": {"name": "r²SCAN, with Bader's analysis of the density", "program": "our DFT code", "known_error": "In our tests on over 100 crystals, our DFT code's and VASP's mean charges of an element differed by 0.01 e in the median, and by about 0.3 e at most, in perchlorates, where our DFT code's match a calculation with all the electrons."}, "notes": ["Sites are numbered by element in the order of the structure's list, and are given only where an element's atoms differ by 0.05 e or more.", "A Bader charge is not an oxidation state: in a salt it's usually smaller, and in an alloy it also counts how the atoms share the space.", "Our own script averages the atoms' charges, and gives any maximum of the density on a bond between two like atoms of a non-metal or metalloid to those atoms.", "Electrons between the atoms, as in an electride, count as an atom's unless the density has a maximum there.", "The values leave out spin–orbit coupling.", "The remaining notes are on the crystal's structure and ground state.", "r²SCAN puts grey tin, the reference for Sn, about 0.1 eV per atom too far below white tin, the metal (against the real difference in Mehl et al., arXiv:2010.07168). So a metal's formation energy can be about 0.1 eV too high for each Sn atom, as our fit to measured intermetallics also finds, with a wide scatter. That changes its energy above the hull only where elemental Sn is a competing phase."], "structure": {"cell": {"a": 6.36, "b": 3.83, "c": 15.54, "beta": 90.45}, "sites": [["Ni", "1a", 0, 0, 0], ["Ni", "1h", 0.5, 0.5, 0.5], ["Ni", "2m", 0.0056, 0, 0.6644], ["Ni", "2n", 0.4965, 0.5, 0.8362], ["Sn", "2m", 0.353, 0, 0.2603], ["Sb", "2m", 0.3574, 0, 0.928], ["Sb", "2m", 0.3615, 0, 0.5931], ["Sb", "2n", 0.14, 0.5, 0.0963], ["Sb", "2n", 0.1404, 0.5, 0.4267], ["Sb", "2n", 0.1441, 0.5, 0.7587]], "relaxed_in": "r²SCAN", "starting_structure": "a calculated one from the Alexandria database"}, "values": {"mean_charges_e": {"Ni": -0.35, "Sn": 0.41, "Sb": 0.13}, "charges_of_unlike_sites_e": {"Ni1": -0.29, "Ni2": -0.32, "Ni3": -0.36, "Ni4": -0.4, "Sb1": 0.15, "Sb2": 0.07, "Sb3": 0.12, "Sb4": 0.16, "Sb5": 0.14}, "mean_basin_volumes_Å3": {"Ni": 14.3, "Sn": 22.8, "Sb": 24.7}}, "ground_state": {"method": "r²SCAN", "program": "our DFT code", "energy_above_hull_meV_per_atom": 5, "magnetic_order": "none"}, "run_times": {"this_property": ["Our DFT code, r²SCAN single point with Bader charges (18 atoms, 224 k-points): 71 s on 16 vCPUs (Intel Xeon)."]}}